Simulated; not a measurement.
{"formula": "FeOCl", "space_group": "Pmmn", "property": "how the gap and the moments change with volume and pressure", "method": {"name": "a calculation under pressure, starting from the crystal as relaxed in r²SCAN", "program": "VASP 6.6.1", "run_in": "r²SCAN", "as_run": ["VASP calculated the response to pressure, in r²SCAN."], "in_general": "The crystal is held at 2% less and more volume, or 1% if its gap is narrow, with its shape and atoms relaxed, in the ground state's own method and magnetic order. The gap is that method's own, and not a hybrid's. No slope counts where the two sides differ widely, as when another band edge or spin state takes over. Our DFT code or VASP gives each cell's forces, stress, moments and levels. Our DFT code relaxes the atoms, and our own scripts do so for VASP, whose stress they correct for its cutoff. They also choose the cells and take differences."}, "notes": ["These calculations were built for searches that have targets. A number that is said to meet or count for no target, or not to be judged, is one that we don't rely on."], "structure": {"origin_choice": 2, "cell": {"a": 3.322, "b": 3.739, "c": 8.131}, "sites": [["Fe", "2a", 0.25, 0.25, 0.1122], ["O", "2b", 0.25, 0.75, 0.0464], ["Cl", "2b", 0.25, 0.75, 0.68]], "relaxed_in": "r²SCAN", "starting_structure": "a measured one from the Crystallography Open Database"}, "values": {"gap's_slope_with_the_logarithm_of_the_volume_in_eV": 0.47, "gap's_slope_with_pressure_in_meV_per_GPa": null, "least_direct_gap's_slope_with_the_logarithm_of_the_volume_in_eV": 0.45, "growth_of_the_moments_for_1%_more_volume_in_%": 0.04, "bulk_modulus_under_hydrostatic_pressure_in_GPa": null}, "notes_on_the_results": {"notes": ["VASP calculated the response to pressure, in r²SCAN.", "Under pressure: with 2% less and more volume (steps of 0.02 in ln V), and the shape and atoms relaxed, in the same magnetic order, the pressure changes by +0.41 and −0.27 GPa, which is a bulk modulus of 17.0 GPa. Each 1% of volume changes a by 0.05%, b by 0.05% and c by 0.91%. Since layers, chains and molecules are too easily squeezed without dispersion forces, that modulus can't be trusted, and nor can a slope per GPa, so neither counts for a target.", "The r²SCAN gap changes by −11 meV when squeezed and by +8 meV when stretched, so dE/d ln V is 0.47 eV and dE/dP is −27.6 meV per GPa.", "The least direct gap changes by −10 meV when squeezed and by +8 meV when stretched, so its dE/d ln V is 0.45 eV and its dE/dP is −26.4 meV per GPa.", "The integral of the spin density's size, which is 1.43 μB per atom, changes by −0.08% when squeezed and by +0.06% when stretched, so d ln m/d ln V is 0.04."]}, "run_times": {"this_calculation": ["The learned potential PET-OMat, finite-difference Hessian to precondition DFT's relaxation, 7 runs (12 atoms): 8 to 10 s each on 4 vCPUs (AMD EPYC), summing to 62 s.", "VASP, r²SCAN relaxation in a fixed cell, 7 runs (12 atoms, 192 k-points, spin-polarised): from 10 min (2 steps) to 19 min (3 steps) on 32 vCPUs, summing to 1.8 h.", "VASP, r²SCAN single point with band energies, 3 runs (12 atoms, 192 k-points, bands at 62 k-points, spin-polarised): 10 to 21 min each on 16 vCPUs (AMD EPYC), summing to 44 min.", "Together these used 68 vCPU-hours."]}}